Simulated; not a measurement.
{"molecule": "Re(O)H", "what": "The cross section and rate for the ionisation of hydridooxorhenium by electrons, with its polarisability, in the gas", "formula": "HORe", "about": "Each species is calculated as one molecule in vacuum, in its lowest form found. Molecules are chosen to fill series, and some have never been made.", "series": ["The ions of M(O)H, in the gas", "The ions of Re(O)X, in the gas", "The ions of ReOₙH, in the gas"], "method": {"structure": "The lowest form found of the neutral, a triplet, from starts that the learned potential OrbMol-v2 proposed. It was relaxed in ωB97X-D3(BJ), in PySCF.", "cross_section": "The binary-encounter-Bethe (BEB) model of Kim and Rudd (Phys. Rev. A 50, 3954), a formula with no fitted constant, on the binding and kinetic energies of Hartree–Fock orbitals from PySCF 2.15.1. Those are in def2-TZVP. The level with the largest share (98%) of the orbital that ωB97X-D3(BJ)'s ion lacks is moved to ωB97M-V's vertical ionisation energy, as is any that lies above that, and the others keep Hartree–Fock's energies, which are often too deep. The rates depend strongly on those levels, so they're rougher than the peak. It's the total over all the ions that a collision gives, but leaves out excitation followed by autoionisation. Orbitals of like energies are listed together. Atoms beyond Ne have that basis uncontracted, and SBKJC core potentials, after Huo and Kim (Chem. Phys. Lett. 319, 576). Ionisation from those cores is left out.", "on_G₀W₀'s_levels": "The same sum, on ωB97X-D3(BJ)'s orbitals in that basis, with their binding energies from PySCF's G₀W₀ (density-fitted, by analytic continuation), and with no level moved. Each estimates a band of the photoelectron spectrum, without spin–orbit coupling, though beyond about 20 eV a real band often breaks up into satellites. Levels that DFT puts deeper than 40 eV only keep DFT's energies, and are marked so. A level's make-up is Löwdin's, in the free atoms' orbitals. Each spin has levels of its own, which only roughly stand for the ion's multiplets.", "dipole_and_polarisability": "ωB97M-V without its VV10 term, in PySCF, with all electrons in x2c-TZVPPall and diffuse functions. The polarisability is the electronic part alone, from the dipole in small static fields."}, "checks_against_measurements": ["On 1 measured peak cross section of a transition metal's compound, BEB on Hartree–Fock's levels is off by 0.30 Å² (2.0%), but that is too few to judge. BEB on G₀W₀'s levels is off by 9.7%.", "The rates, and the cross sections away from the peak, aren't checked.", "On 23 measured first photoelectron bands of transition metals' compounds (mostly closed shells), G₀W₀ is off by a mean of 0.25 eV (2.6%) and at most 0.7 eV, which passes the limit of 5% that was set beforehand. Their deeper levels aren't checked.", "On 16 measured polarisabilities (of hydrides, halides, three metallocenes and OsO4), ωB97M-V is off by a mean of 0.31 Å³ (3.6%), which passes the limit of 6% that was set beforehand, as do its trends. It had no case like this one, so this counts as unchecked."], "doubts": ["Some of these results are doubtful; see the notes after them."], "vertical_ionisation_energy_eV": {"ωB97M-V": 8.89, "PBE0-D3(BJ)": 8.72, "r²SCAN-D4": 8.73, "B2GP-PLYP-D3(BJ)": 9.03, "CCSD(T)": 8.78}, "Hartree–Fock_orbitals_[binding_eV,kinetic_eV,electrons]": [[8.8, 36.4, 1, "moved to the ionisation energy"], [9.5, 33.0, 1], [10.6, 47.3, 1], [12.1, 50.6, 1], [13.2, 29.0, 1], [13.7, 49.4, 1], [13.8, 29.5, 1], [15.4, 51.6, 1], [15.5, 59.1, 2], [16.2, 66.9, 1], [16.3, 53.6, 1], [33.7, 81.5, 1], [34.9, 84.3, 1], [57.0, 54.2, 2], [59.2, 52.7, 1], [61.2, 52.8, 3], [100.8, 39.9, 1], [103.2, 39.3, 1], [560.6, 794.6, 2]], "BEB_cross_section_Å²": {"10 eV": 0.124, "12 eV": 0.501, "15 eV": 1.27, "20 eV": 2.85, "30 eV": 4.92, "50 eV": 6.48, "70 eV": 6.83, "100 eV": 6.71, "200 eV": 5.47, "500 eV": 3.3, "1000 eV": 2.03}, "its_peak": {"eV": 76, "Å²": 6.85}, "BEB_rate_coefficient_for_Maxwellian_electrons_m³_per_s": {"kT = 2 eV": {"value": 2.5e-16, "with_the_methods'_highest_and_lowest_ionisation_energies": [2.4e-16, 2.7e-16]}, "kT = 3 eV": {"value": 1.8e-15, "with_the_methods'_highest_and_lowest_ionisation_energies": [1.8e-15, 1.9e-15]}, "kT = 5 eV": {"value": 1.1e-14, "with_the_methods'_highest_and_lowest_ionisation_energies": [1e-14, 1.1e-14]}, "kT = 10 eV": {"value": 5.1e-14, "with_the_methods'_highest_and_lowest_ionisation_energies": [5e-14, 5.1e-14]}}, "on_G₀W₀'s_levels": {"G₀W₀_levels_[binding_eV,kinetic_eV,electrons,make-up]": [[8.1, 35.1, 1, "62% Re 5d, 35% Re 6s"], [8.9, 34.6, 1, "43% Re 6s, 36% Re 5d"], [9.1, 47.8, 1, "78% Re 5d"], [9.9, 49.4, 1, "100% Re 5d"], [12.2, 30.9, 1, "50% H 1s, 23% O 2p"], [12.8, 29.1, 1, "46% H 1s, 24% Re 5d"], [13.9, 56.0, 2, "72% O 2p, 26% Re 5d"], [14.0, 48.7, 1, "53% O 2p, 35% Re 5d"], [14.4, 65.6, 2, "68% O 2p, 22% Re 5d"], [14.7, 53.1, 1, "55% O 2p, 36% Re 5d"], [29.1, 84.4, 2, "82% O 2s"], [52.3, 54.1, 2, "100% Re 5p", "DFT's"], [54.1, 53.3, 3, "98% Re 5p", "DFT's"], [55.1, 52.8, 1, "95% Re 5p", "DFT's"], [91.8, 40.3, 2, "98% Re 5s", "DFT's"], [524.5, 793.9, 2, "100% O 1s", "DFT's"]], "BEB_cross_section_Å²": {"10 eV": 0.35, "12 eV": 0.953, "15 eV": 2.03, "20 eV": 3.9, "30 eV": 6.13, "50 eV": 7.74, "70 eV": 8.05, "100 eV": 7.82, "200 eV": 6.28, "500 eV": 3.75, "1000 eV": 2.29}, "its_peak": {"eV": 72, "Å²": 8.06}, "BEB_rate_coefficient_for_Maxwellian_electrons_m³_per_s": {"kT = 2 eV": 4.7e-16, "kT = 3 eV": 3e-15, "kT = 5 eV": 1.5e-14, "kT = 10 eV": 6.6e-14}, "agreement": "Its first level, at 8.12 eV, is 6% below ωB97M-V's vertical ionisation energy without its spin–orbit shift. Its peak is 18% above that on Hartree–Fock's levels, and its rate at kT = 3 eV is 64% above theirs."}, "in_ωB97M-V": {"dipole_moment_D": 2.29, "mean_polarisability_Å³": 7.79}, "atoms_in_ωB97X-D3(BJ)_Å": "Re 0.000 0.000 0.000; O -0.220 -1.629 0.182; H 1.334 0.659 0.772", "notes_on_the_results": {"doubts": ["The methods disagree on the spin of Re(O)H: the quintet is lower in PBE0-D3(BJ) and r²SCAN-D4, by up to 0.09 eV. The relaxed Re(O)H is taken as the triplet in every method."]}, "run_times": ["ωB97X-D3(BJ) relaxations of a neutral species, with its vibrations, and its single points in four functionals and with spin–orbit coupling, and its ions at that structure, its Hartree–Fock orbitals and its dipole in small fields, in PySCF (3 atoms): 642 s on 4 vCPUs (AMD EPYC).", "ωB97X-D3(BJ) single points of a neutral and its cation, with the neutral's Hartree–Fock orbitals and G0W0 levels, in PySCF (3 atoms): 25 s on 4 vCPUs (AMD EPYC)."]}